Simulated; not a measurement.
{"material": "amorphous Sb₁₁Ge₁₀Se₆₇Te₁₂", "nominal_atomic_percent": {"Ge": 10.0, "Sb": 11.0, "Se": 67.0, "Te": 12.0}, "how_its_cells_were_made": "A learned potential (a NEP) cooled 6 melts of about 100 atoms (starting temperature 1200 K) at 0.7 K/ps, under 0.3 GPa, and another, PET-MAD, annealed them. VASP, in r²SCAN+rVV10 without spin, then relaxed each glass's atoms and volume at 0 K. The melts were cooled under a load, which was chosen to bring six trial glasses near their measured densities. So fast a quench leaves more disorder than a real glass has, and the composition may really crystallise or unmix.", "cell": "Number 5 of 6. One cell's values scatter about the glass's.", "atoms_in_the_cell": {"Ge": 10, "Sb": 10, "Se": 66, "Te": 12}, "structure": {"method": "A learned potential's quench, last relaxed in r²SCAN+rVV10 by our DFT code.", "cubic_cell_side_angstrom": 14.524, "positions_angstrom": {"Ge": [[1.59, 4.78, 2.04], [0.1, 5.24, 8.46], [7.79, 10.69, 7.82], [4.92, 6.33, 2.26], [5.96, 12.22, 0.29], [1.05, 10.46, 12.02], [3.72, 5.73, 8.25], [12.95, 3.89, 0.87], [13.74, 7.81, 10.82], [2.52, 14.16, 8.41]], "Sb": [[4.4, 9.99, 12.41], [9.83, 9.18, 5.68], [6.75, 6.15, 9.56], [4.5, 11.77, 6.72], [13.27, 1.0, 5.13], [10.71, 7.99, 12.31], [7.27, 6.08, 13.87], [11.14, 11.05, 9.61], [8.31, 10.04, 0.01], [10.72, 13.09, 5.87]], "Se": [[4.4, 5.52, 10.54], [2.21, 2.52, 2.68], [9.0, 0.59, 0.53], [13.71, 7.08, 7.3], [11.64, 3.91, 9.86], [5.6, 10.45, 8.67], [6.91, 1.71, 12.01], [5.61, 5.03, 7.05], [2.32, 0.93, 6.34], [3.13, 2.02, 12.99], [7.86, 10.93, 5.45], [12.17, 13.31, 10.46], [13.87, 5.04, 2.75], [1.64, 5.14, 14.23], [7.69, 11.8, 1.86], [7.14, 1.52, 7.36], [4.78, 10.19, 0.48], [8.25, 4.18, 10.35], [5.67, 4.01, 2.49], [12.28, 13.56, 3.78], [2.02, 4.26, 7.48], [9.83, 6.06, 3.67], [6.66, 12.27, 12.57], [2.17, 11.9, 7.84], [2.17, 8.6, 12.94], [0.02, 9.7, 3.68], [11.14, 5.14, 0.07], [1.07, 9.73, 1.54], [10.86, 10.51, 0.37], [0.46, 13.57, 1.41], [0.91, 14.05, 5.1], [9.86, 10.41, 11.79], [13.23, 8.12, 13.11], [13.25, 3.31, 8.25], [2.07, 11.85, 1.38], [7.34, 7.61, 11.84], [5.19, 2.1, 8.57], [2.74, 6.49, 3.23], [7.13, 0.86, 3.3], [2.86, 7.95, 8.44], [11.07, 5.38, 5.58], [4.79, 14.3, 0.58], [0.15, 3.36, 13.85], [4.78, 14.32, 9.17], [9.05, 12.47, 8.77], [4.77, 6.63, 14.44], [4.99, 8.06, 5.62], [0.51, 5.81, 10.72], [11.83, 10.71, 6.26], [8.96, 8.67, 8.14], [8.44, 7.63, 1.11], [12.54, 8.64, 3.12], [7.75, 2.34, 14.09], [3.62, 9.91, 5.05], [11.35, 0.57, 0.0], [10.02, 1.77, 5.72], [0.13, 9.8, 9.88], [12.45, 1.7, 1.76], [13.69, 11.35, 13.21], [2.83, 12.0, 11.79], [12.35, 14.49, 7.35], [3.98, 13.34, 3.51], [0.97, 0.57, 9.94], [11.07, 10.46, 2.73], [9.51, 5.21, 7.29], [11.6, 7.51, 9.89]], "Te": [[1.37, 8.26, 6.41], [4.88, 0.06, 12.55], [11.67, 2.34, 11.91], [4.01, 3.36, 4.27], [6.46, 7.99, 3.56], [5.11, 0.46, 4.9], [10.14, 0.23, 11.11], [8.16, 2.91, 4.4], [9.29, 2.71, 8.28], [9.66, 4.11, 1.99], [2.48, 2.56, 10.6], [14.39, 13.76, 13.45]]}}, "density": {"method": "The volume that VASP's r²SCAN+rVV10 gave after the learned potential's quench.", "known_error": "It was about 4% under the measured density in 32 chalcogenide glasses and films.", "g_per_cm3": 4.71}, "thermal_conductivity": {"method": "Calculated by the harmonic theory of Allen and Feldman, in r²SCAN+rVV10 without spin, by our plane-wave PAW DFT code. That relaxed the cell's atoms again at its volume, to 0.003 eV/Å, and found its force constants by perturbation theory, at 300 eV and Γ. They were interpolated to 4×4×4 wavevectors, with the long-ranged forces of the Born charges. A mode's diffusivity sums its couplings to the others by the heat flux, and we gave that sum's delta function a Gaussian's standard deviation of 0.35 meV, which is four spacings of the lower half of the modes. The modes have Bose–Einstein statistics, and the structure is frozen at every temperature. Anharmonicity, the long free paths of sound waves, any electrons' heat and a film's interfaces are left out.", "known_error": "It usually reads low, and it failed its check on changes. For about 35 chalcogenide glasses and films at room temperature, it gave a median of about 0.75 of the measured value, and 0.6 to 1.15 for eight in ten. Most bulk selenides read about 0.7, as did Ge₂Sb₂Te₅, the best-measured film, while one laboratory's films and two Te-rich glasses mostly read high. It followed the changes among bulk Ge–Ga–Se glasses, but among like tellurides it did worse than assuming none. Other temperatures are unchecked, and many such glasses soften or crystallise below 600 K.", "at_300_k_w_per_m_k": 0.14, "along_x_y_and_z_at_300_k_w_per_m_k": [0.174, 0.12, 0.125], "by_temperature_w_per_m_k": {"100 K": 0.129, "150 K": 0.135, "200 K": 0.138, "250 K": 0.139, "300 K": 0.14, "400 K": 0.141, "500 K": 0.141, "600 K": 0.141}}, "dielectric_response": {"method": "Perturbation theory in r²SCAN+rVV10 by our DFT code, on one shifted k-point, with the ions' part from the harmonic modes at Γ. One soft mode can dominate that part in a cell.", "known_error": "These weren't checked against measurements, and defect levels in a quenched cell's gap can inflate them. In 99 chalcogenide cells the electronic constant was a median 6% above that of a method in VASP, and the static one 9%. In this cell, the program warned that the k-points may be too few for this response.", "electronic_dielectric_constant": 9.22, "static_dielectric_constant": 16.5, "mean_born_charges_e": {"Ge": 2.48, "Sb": 2.8, "Se": -1.08, "Te": 1.55}}, "run_times": ["r²SCAN+rVV10 relaxation, perturbation theory with a field and Allen–Feldman sums in our DFT code (98 atoms): 1,371 s on 16 vCPUs (AMD EPYC)."]}